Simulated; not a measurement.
{"formula": "BaFeP", "space_group": "P4/nmm", "property": "one free layer's structure and bands, and the energy to peel it off the crystal", "method": {"name": "r²SCAN+rVV10", "program": "dft", "known_error": "Layers with moments or a Hubbard U are all but untested against measurement, and in our tests of r²SCAN+rVV10 on others its exfoliation energies lay within the wide scatter of measurements for three crystals and 35% under the one measurement for a fourth, and of gapless layers only graphene has been compared, whose work function it put 0.3 eV too low."}, "notes": ["The layer's values leave out spin–orbit coupling.", "The free layer keeps the order of spins that it has within the crystal, and no other was tried.", "r²SCAN can give a metal moments that the real one lacks, so the layer's may be false, and so may the bands that it has with them.", "The crystal's spins or orbitals distort it. The bulk structure given here averages that out, but the layer keeps it, and its strain and contacts are counted from the distorted crystal.", "The layer was relaxed with about 14 Å of vacuum between its images, keeping its symmetry, and wasn't tested for distortions or unstable vibrations. Its cell is converged to about 0.3% by its stress, with any steps made between relaxations in fixed cells.", "The space group and the ground state are the bulk crystal's, as are the sizes of the errors in the later notes, though their warnings about the method hold for the layer too.", "The remaining notes are on the crystal's structure and ground state.", "r²SCAN puts the magnetic metals Cr, Fe and Co too low in energy beside many of their compounds, so one that has been made can seem unstable, most of all where that element is among its competing phases.", "In square sheets of Fe in tetrahedra, r²SCAN gives moments that are too large, and often a gap. Real crystals with such sheets are mostly metals, with smaller moments or, as in FeSe and LiFeAs, no magnetic order.", "r²SCAN+rVV10 can give a metal moments that are too large, or that the real one lacks, and can choose the wrong order."], "caution": "Some of these results are doubtful; see the notes after them.", "values": {"exfoliation_energy_meV_per_Å2": 51.8, "exfoliation_energy_meV_per_atom": 132, "layer_band_gap_eV": 0.0, "layer_states_at_fermi_level_per_eV_per_atom": 1.19, "layer_work_function_eV": 2.96, "layer_magnetic_order": "antiferromagnetic", "layer_thickness_between_outermost_nuclei_Å": 5.7, "layer_strain_when_freed_percent": {"least": -0.4, "greatest": -0.1}, "layer_spacing_in_the_crystal_Å": 10.05, "shortest_contact_between_layers_Å": 5.04}, "structure": {"free_layer": {"layer_group_in_its_standard_setting": "cmme", "cell": {"a": 5.449, "b": 5.595, "gamma": 90.0}, "columns": ["element", "x", "y", "height_Å", "moment_within_its_sphere_μB"], "atoms": [["Ba", 0.0, 0.75, -2.852, 0.0], ["Ba", 0.5, 0.25, -2.852, 0.0], ["Ba", 0.0, 0.25, 2.852, 0.0], ["Ba", 0.5, 0.75, 2.852, 0.0], ["Fe", 0.25, 0.0, 0.0, -2.4], ["Fe", 0.25, 0.5, 0.0, 2.4], ["Fe", 0.75, 0.0, 0.0, -2.4], ["Fe", 0.75, 0.5, 0.0, 2.4], ["P", 0.0, 0.25, -1.248, 0.0], ["P", 0.5, 0.75, -1.248, 0.0], ["P", 0.0, 0.75, 1.248, 0.0], ["P", 0.5, 0.25, 1.248, 0.0]], "relaxed_in": "r²SCAN+rVV10"}, "bulk_crystal": {"origin_choice": 2, "cell": {"a": 3.913, "c": 10.046}, "sites": [["Ba", "2c", 0.25, 0.25, 0.2893], ["Fe", "2a", 0.75, 0.25, 0], ["P", "2c", 0.25, 0.25, 0.8763]], "relaxed_in": "r²SCAN+rVV10", "starting_structure": "a calculated one from the Alexandria database"}}, "ground_state": {"method": "r²SCAN+rVV10", "program": "dft", "energy_above_hull_meV_per_atom": 130, "magnetic_order": "antiferromagnetic"}, "notes_on_the_results": {"notes": ["Those differ slightly, which adds to the error of any difference between the runs, and can by itself fail a check.", "The cell given is the layer's magnetic one, with 2 times the area of its chemical cell.", "The shortest contact between the crystal's layers is Ba–Ba, which may be partly a chemical bond, unlike those in the van der Waals crystals of our tests.", "The remaining notes are on the crystal's structure and ground state.", "In its magnetic order, a distortion strains the crystal by up to 1.2%, which is averaged out in the structure that is given."]}, "run_times": {"this_property": ["r²SCAN+rVV10 single point, 3 runs (12 atoms, 700 k-points, spin-polarised): 38 to 55 s each on 16 vCPUs (AMD EPYC), summing to 2.2 min.", "r²SCAN+rVV10 single point, 2 runs (12 atoms, 100 k-points, spin-polarised, cell with vacuum): 67 to 82 s each on 16 vCPUs (AMD EPYC).", "r²SCAN+rVV10 relaxation in a fixed cell, 4 runs (12 atoms, 100 k-points, spin-polarised, cell with vacuum, 4 steps): 95 s to 3.2 min each on 16 vCPUs (AMD EPYC), summing to 11 min.", "r²SCAN+rVV10 single point with band energies (12 atoms, 100 k-points, bands at 98 k-points, spin-polarised, cell with vacuum): 1.9 min on 16 vCPUs (AMD EPYC).", "Together these used 4.6 vCPU-hours."]}}